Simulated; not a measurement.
{"formula": "KSiF6", "space_group": "R-3m", "property": "magnetic ground state among collinear orders", "method": {"name": "r²SCAN", "program": "dft", "known_error": "On oxides and halides that come out as metals without a U in our tests, it told rightly whether a magnet has a net moment or is an antiferromagnet in 25 of 44, and gave moments to 32 of 38 that have no magnetic order. Its competing phases and elements may have used any of our builds. Put on one zero, their energies agreed within 0.13 meV per atom in nine of ten, but about one magnetic run in fifty ended in another state."}, "notes": ["The moments are spins alone, and a site's is that within a sphere whose radius is about 0.4 of its atom's shortest bond.", "r²SCAN can give a metal moments that are too large, or that the real one lacks, and can choose the wrong order."], "caution": "Some of these results are doubtful; see the notes after them.", "values": {"magnetic_order": "ferromagnetic", "kind_of_order_is_decided_in_this_method": false, "net_moment_μB_per_formula_unit": 1.0, "magnetisation_T": 0.11, "site_moments_μB": {"F": 0.16}, "spin_polarisation_at_fermi_level_percent": -100, "whole_band_gap_of_the_insulating_spin_eV": 9.62, "list_of_orders": [{"order": "parallel spins", "energy_meV_per_magnetic_atom": 0}, {"order": "spins opposed in 1/3 of the F–F pairs at 2.81 Å (0.2 μB on only 1/3 of the F)", "energy_meV_per_magnetic_atom": 1.1}, {"order": "no moments", "energy_meV_per_magnetic_atom": 19.6}]}, "structure": {"cell": {"a": 7.185, "c": 7.133}, "sites": [["K", "3a", 0, 0, 0], ["Si", "3b", 0, 0, 0.5], ["F", "18h", 0.1097, 0.8903, 0.6378]], "relaxed_in": "r²SCAN", "starting_structure": "a calculated one from the Alexandria database"}, "ground_state": {"method": "r²SCAN", "program": "dft", "energy_above_hull_meV_per_atom": 69}, "notes_on_the_results": {"notes": ["By their coarse meshes of k-points, the list's energies can be several meV off.", "The polarisation is averaged over about 0.1 eV, and is negative since it favours the minority spin.", "The magnetic order is undecided, since the lowest states are too close to rank with confidence. One of them has opposed spins and no net moment, and the values are for another.", "No state is clearly lower than this one, of those found from 12 collinear starts. The list's distances and energies, per F, are from rougher runs with fewer k-points, on the structure relaxed from parallel spins. With the two compared states relaxed and with the full k-points, the best other state lies 1.1 meV per F higher. One rougher run, whose opposed spins are slight within the atomic spheres, ended 2.1 meV per F above parallel spins, and isn't counted among the other states.", "It is a half-metal, with its gap in the majority spin. The crystal's carriers and moments are those of holes in its anions' p bands. A functional without exact exchange spreads such holes too far, and so can a hybrid on the same symmetric structure. A real crystal would probably trap them, on single anions or in bonds between two, and not be a magnetic metal."]}}